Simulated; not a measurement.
{"formula": "Ga4AsP3", "space_group": "P-43m", "property": "point defect", "of": {"defect": "interstitial P"}, "method": {"name": "HSE06 supercell at one k-point, with the atoms held where r²SCAN left them after a search in PBEsol, and corrected for its size", "program": "VASP 6.6.1, with our DFT code for the band gap and the permittivities, and pydefect 0.10.1 for the correction", "known_error": "This sort of defect wasn't checked systematically, but donors' levels deeper than 0.1 eV were 0.3 eV from measured ones on average, and anion vacancies' 0.5 eV."}, "notes": ["Each charge's spin was chosen in PBEsol, at a k-point that splits degenerate levels, so a higher one may be the true one. Only its likeliest places were calculated, so a lower one may have been missed. Only the nearest neighbours are listed, so longer bonds may be left out.", "The remaining notes are on the crystal's structure and ground state.", "The gap in r²SCAN is typically 20 to 30% too narrow, by our tests."], "structure": {"cell": {"a": 5.505}, "sites": [["Ga", "4e", 0.2542, 0.2542, 0.2542], ["As", "1a", 0, 0, 0], ["P", "3c", 0, 0.5, 0.5]], "relaxed_in": "r²SCAN", "starting_structure": "an ordered model of a disordered alloy, made by putting other elements into a structure from the Materials Project or the Crystallography Open Database and relaxing it with the learned potential PET-OMat"}, "values": {"host_band_gap_eV": 1.94, "stable_charges": [1, 0, -1], "transition_levels": [{"charges": "+1/0", "above_valence_band_eV": 0.82, "below_conduction_band_eV": 1.12}, {"charges": "0/-1", "above_valence_band_eV": 1.06, "below_conduction_band_eV": 0.89}]}, "ground_state": {"method": "r²SCAN", "program": "our DFT code", "energy_above_hull_meV_per_atom": 6, "magnetic_order": "none"}, "notes_on_the_results": {"notes": ["Charges from +3 to −3 were calculated, in a supercell of 48 atoms whose images lie 9.5 Å apart. There, at one mean-value k-point, away from Γ, VASP relaxed 25 defect structures with PBEsol, and then, with r²SCAN, the best at each charge that the defect held. A relaxation stops, often at its first step in the second functional, once it is predicted to gain under 4 meV more in the first or 8 meV in the second, and that gain is counted. One that runs out of steps may have up to 50 meV left. The size correction (after Kumagai and Oba) uses a static permittivity of 11.8.", "VASP then ran HSE06 on four of the defect's structures and on the perfect cell, with the atoms held. Those are the states that were stable in r²SCAN or might become so, and the hybrid hasn't tested any other charge. The valence-band top is the perfect cell's highest level, moved by r²SCAN's step from its k-point to the true top, and the gap of 1.9 eV is HSE06's by our DFT code.", "As the Fermi level rises through the gap, the defect's charge goes from +1 to 0, then −1. (+1/0) lies 0.82 eV above the valence-band top and 1.12 eV below the conduction-band bottom. (0/−1) lies 1.06 eV above the valence-band top and 0.89 eV below the conduction-band bottom.", "Counting from the valence-band top, the study from r²SCAN's energies, in the same gap, has (+1/0) at 0.62 eV; (0/−1) at 1.03 eV.", "At a charge of −1, it has 1 P at 2.07 Å and 2 Ga at 2.24 Å, and one P atom has moved 1.1 Å away from it. At a charge of 0, with one unpaired electron and 56% of the atoms' spin on one P, it has 1 P at 2.06 Å and 2 Ga at 2.30 Å, and one P atom has moved 0.9 Å away from it. At a charge of +1, it has 1 P at 2.16 Å, 1 Ga at 2.21 Å and 1 As at 2.35 Å, and one Ga atom has moved 0.9 Å away from it."]}, "run_times": {"this_property": ["Our DFT code, r²SCAN single point (8 atoms, 54 k-points): 8 s on 4 vCPUs (AMD EPYC).", "Our DFT code, HSE06 single point with band energies (8 atoms, 54 k-points, bands at 1 k-point): 14 s on 16 vCPUs (AMD EPYC).", "Our DFT code, r²SCAN single point with band energies (8 atoms, 108 k-points, bands at 4 k-points): 9 s on 4 vCPUs (AMD EPYC).", "Our DFT code, r²SCAN DFPT Γ-point phonons, permittivity and Born charges with their ground state (8 atoms, 5×5×5 k-mesh, 7×7×7 k-mesh for the density and further k-points of its own for the field's response): 32 s on 16 vCPUs (AMD EPYC).", "pydefect, finite-size charge corrections, 32 runs: 2 to 3 s each on 4 vCPUs, summing to 69 s.", "Its runs, timed or not, include those on the perfect crystal, and the semilocal search for the defect's structures."]}}